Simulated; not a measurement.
{"formula": "Y2CoSi", "space_group": "Amm2", "property": "magnetic moments under pressure", "method": {"name": "r²SCAN, from cells of slightly less and more volume with the shape and atoms relaxed, at 0 K", "program": "dft", "known_error": "In our tests of r²SCAN on three strongly magnetic metals, the net moment's fall with pressure was within 12% of the measured one in two of them, but three times too small in YFe₂, and in 29 crystals whose d ln m/d ln V was 1 or more, another meta-GGA found no magnetic order in half, and typically differed by a factor of two in the rest."}, "notes": ["The remaining notes are on the crystal's structure and ground state.", "r²SCAN puts the magnetic metals Cr, Fe and Co too low in energy beside many of their compounds, so one that has been made can seem unstable, most of all where that element is among its competing phases.", "r²SCAN can give a metal moments that are too large, or that the real one lacks, and can choose the wrong order."], "values": {"log_moment_slope_with_log_volume": 1.44, "hydrostatic_bulk_modulus_GPa": 72.0}, "structure": {"cell": {"a": 4.012, "b": 4.008, "c": 10.781}, "sites": [["Y", "2a", 0, 0, 0], ["Y", "2b", 0.5, 0, 0.2794], ["Co", "2a", 0, 0, 0.7065], ["Si", "2b", 0.5, 0, 0.574]], "relaxed_in": "r²SCAN", "starting_structure": "a calculated one from the Open Quantum Materials Database"}, "ground_state": {"method": "r²SCAN", "program": "dft", "energy_above_hull_meV_per_atom": 73, "magnetic_order": "ferromagnetic"}, "notes_on_the_results": {"notes": ["With 2% less and more volume (steps of 0.02 in ln V), and the shape and atoms relaxed, in the same magnetic order, the pressure changes by +1.50 and −1.38 GPa, which is a bulk modulus of 72.0 GPa. Each 1% of volume changes a by 0.33%, b by 0.27% and c by 0.40%.", "The integral of the spin density's size, which is 0.60 μB per atom, changes by −3.01% when squeezed and by +2.74% when stretched, so d ln m/d ln V is 1.44. The net moment changes by −0.014 and +0.015 μB per formula unit."]}, "run_times": {"this_property": ["r²SCAN relaxation in a fixed cell, 6 runs (4 atoms, 2,646 k-points, spin-polarised): from 34 s (1 step) to 60 s (3 steps) on 16 vCPUs (AMD EPYC), summing to 4.8 min."]}}